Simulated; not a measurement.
{"formula": "Sb2S3", "space_group": "Pnma", "property": "relaxed structure and ground state", "method": {"name": "MS2", "program": "VASP 6.6.1", "in_general": "The crystal is relaxed with density functional theory in VASP, a plane-wave PAW code, using MS2, a meta-GGA functional, with spin. DFT starts from a learned potential's guess (PET-MAD or PET-OMat) where that lies near the starting structure, and from the starting structure too where the guess goes far. A few collinear magnetic orders are tried wherever a moment survives, and the relaxation keeps the starting symmetry unless such an order lowers it. All this is at 0 K, for perfectly ordered crystals, without zero-point energy, spin–orbit coupling, a Hubbard U or long-range dispersion forces. VASP gives the energies, forces and stresses, and our own optimiser moves the atoms and the cell, with the stress corrected for the finite cutoff. In our tests, runs on one structure settled in states up to 0.17 eV per atom apart, and volumes were up to 8% too small."}, "structure": {"cell": {"a": 11.692, "b": 3.835, "c": 11.209}, "sites": [["Sb", "4c", 0.0306, 0.25, 0.173], ["Sb", "4c", 0.3537, 0.25, 0.9663], ["S", "4c", 0.0467, 0.25, 0.6236], ["S", "4c", 0.2028, 0.25, 0.3101], ["S", "4c", 0.375, 0.25, 0.5593]], "relaxed_in": "MS2", "starting_structure": "a measured one from the Crystallography Open Database", "before_relaxation": {"space_group": "Pnma", "cell": {"a": 11.314, "b": 3.837, "c": 11.234}, "sites": [["Sb", "4c", 0.0294, 0.25, 0.174], ["Sb", "4c", 0.3506, 0.25, 0.964], ["S", "4c", 0.0498, 0.25, 0.623], ["S", "4c", 0.2078, 0.25, 0.3081], ["S", "4c", 0.3751, 0.25, 0.5612]]}}, "values": {"volume_Å3_per_atom": 25.13, "density_g_per_cm3": 4.49, "formation_energy_eV_per_atom": -0.289, "band_gap_eV": 1.47, "least_direct_gap_eV": 1.59, "magnetic_order": "none"}, "measured": ["Measured at 293 K: a = 11.314 Å, b = 3.837 Å and c = 11.234 Å (Kyono et al., Physics and Chemistry of Minerals, 2002; COD 9007051). The relaxed volume is 3.1% larger. In the measured cell, the relaxed fractional coordinates put every atom within 0.07 Å of its measured place."], "notes_on_the_results": {"notes": ["Relaxed Sb₂S₃: space group Pnma, 20 atoms in the primitive cell, 25.13 Å³ per atom, 4.49 g/cm³", "Neighbours: Sb1 has 6 S (3 at 2.53 to 2.55 and 3 at 3.11 to 3.18 Å) [SbS₃ trigonal pyramid]. Sb2 has 5 S (1 at 2.47, 2 at 2.68 and 2 at 2.85 Å). S1 has 5 Sb (1 at 2.47, 2 at 2.85 and 2 at 3.11 Å). S2 has 3 Sb (1 at 2.53 and 2 at 2.68 Å). S3 has 3 Sb (2 at 2.55 and 1 at 3.18 Å, the nearest two 97° apart). The shortest Sb–Sb distance is 3.83 Å.", "The strongest bonds, judged by their lengths, form chains, and the shortest contact between those is Sb–S at 3.18 Å.", "Formation energy: −0.289 eV per atom, from rhombohedral Sb (space group R-3m) and orthorhombic S₈ (space group Fddd).", "Magnetism: no moments survive from a start with parallel spins.", "Band gap (MS2): 1.47 eV, indirect, from Γ to a point near k = (0, 0, 0.42). At their nearest, the two edges' k-points lie 0.24 Å⁻¹ apart. The least direct gap is 1.59 eV, at a point near k = (0, 0, 0.2). Here k is in the reciprocal axes of the conventional cell."]}, "run_times": {"this_calculation": ["VASP, MS2 single point (20 atoms, 12 k-points, spin-polarised, light settings): 16 min on 4 vCPUs (AMD EPYC).", "The learned potential PET-OMat, finite-difference Hessian to precondition DFT's relaxation, 2 runs (20 atoms): 8 to 12 s each on 4 vCPUs (AMD EPYC).", "VASP, MS2 relaxation, 2 runs (20 atoms): 12 min (40 k-points, 5 steps) and 17 min (12 k-points, 7 steps) on 16 vCPUs.", "VASP, MS2 single point with band energies (20 atoms, 20 k-points, bands at 108 k-points): 20 min on 16 vCPUs (AMD EPYC).", "Together these used 14 vCPU-hours."]}}